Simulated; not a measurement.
{"formula": "(HPOCl3)(AsF6)", "space_group": "Pnma", "property": "orbital make-up of the electronic states", "method": {"name": "r²SCAN+rVV10, with Löwdin's projections of the states", "program": "our DFT code", "known_error": "In our tests on 61 crystals, our DFT code and VASP agreed within 0.05 eV on a centre and 1 point on a share nine times in ten, but another choice of orbitals often changes a share by 10 to 60% of itself, and typically moves a centre by 0.1 eV, or by 0.3 for an early metal's d and 0.7 for a metal's p."}, "notes": ["Our DFT code projects the states on free atoms' orbitals, made orthogonal by Löwdin's method, and our own script averages over energy, so counts and shares are approximate.", "A shell's centre is the mean energy of the middle 80% of its filled states, over all its element's atoms, and its marks are the means around their 10% and 90% points. Its count includes its share of the bonds, so a formally empty shell has one too.", "What a shell has below the lowest energy that is counted, as in the 2s bands of N, O and F, is left out, so its count can be short.", "Energies are from the valence-band top, and states are counted down to −12 eV, or −17 for As 4s. A shell may have gaps between its marks, so its centre is a mean and needn't be a level. Weight in a distant band can pull a mark far out, and the centre too.", "The shares of the highest filled and the lowest empty state are means over any states that are degenerate with them. Those within 0.3 eV can differ, since a flatter band nearby can outweigh that state.", "The remaining notes are on the crystal's structure and ground state.", "In a crystal of molecules, the gap in r²SCAN+rVV10 was typically 35 to 45% narrower than by G₀W₀ in our tests."], "caution": "Some of these results are doubtful; see the notes after them.", "values": {"filled_shells": {"H 1s": {"electrons_per_atom": 0.3, "centre_eV": -7.71, "lower_mark_eV": -9.0, "upper_mark_eV": -4.7}, "As 4s": {"electrons_per_atom": 0.6, "centre_eV": -8.83, "lower_mark_eV": -9.1, "upper_mark_eV": -8.5}, "As 4p": {"electrons_per_atom": 0.9, "centre_eV": -5.03, "lower_mark_eV": -5.2, "upper_mark_eV": -4.1}, "P 3p": {"electrons_per_atom": 1.4, "centre_eV": -4.74, "lower_mark_eV": -6.4, "upper_mark_eV": -2.8}, "O 2p": {"electrons_per_atom": 4.9, "centre_eV": -3.29, "lower_mark_eV": -8.3, "upper_mark_eV": -0.6}, "Cl 3p": {"electrons_per_atom": 5.1, "centre_eV": -1.51, "lower_mark_eV": -5.0, "upper_mark_eV": -0.1}, "F 2p": {"electrons_per_atom": 5.6, "centre_eV": -2.21, "lower_mark_eV": -5.2, "upper_mark_eV": -0.7}}, "shares_within_0.3_eV_of_the_valence_band_top_percent": {"Cl 3p": 84, "O 2p": 8, "F 2p": 7}, "shares_within_0.3_eV_of_the_conduction_band_bottom_percent": {"Cl 3p": 45, "P 3p": 8, "As 4s": 2, "F 2p": 2, "O 2p": 2, "the rest": 41}, "shares_of_the_highest_filled_state_percent": {"Cl 3p": 71, "O 2p": 16, "F 2p": 13}, "shares_of_the_lowest_empty_state_percent": {"Cl 3p": 37, "As 4s": 9, "F 2p": 6, "P 3p": 4, "H 1s": 2, "O 2p": 2, "the rest": 40}}, "structure": {"cell": {"a": 12.656, "b": 8.272, "c": 8.137}, "sites": [["H", "4c", 0.0967, 0.25, 0.0448], ["As", "4c", 0.4361, 0.25, 0.6892], ["P", "4c", 0.2233, 0.25, 0.2317], ["O", "4c", 0.1763, 0.25, 0.0595], ["Cl", "4c", 0.1142, 0.25, 0.4014], ["Cl", "8d", 0.1875, 0.5591, 0.7577], ["F", "4c", 0.0684, 0.25, 0.7517], ["F", "4c", 0.308, 0.25, 0.6169], ["F", "4c", 0.3957, 0.25, 0.8918], ["F", "4c", 0.4815, 0.25, 0.4804], ["F", "8d", 0.0619, 0.5408, 0.1837]], "relaxed_in": "r²SCAN+rVV10", "starting_structure": "a calculated one from the Materials Project"}, "ground_state": {"method": "r²SCAN+rVV10", "program": "our DFT code", "energy_above_hull_meV_per_atom": 80, "magnetic_order": "none"}, "notes_on_the_results": {"notes": ["The rest of the states lies in shells that aren't named, such as most elements' outer s, or in no orbital, as between the atoms. At the conduction-band bottom it is so large that the named shells are a poor description."]}, "run_times": {"this_property": ["Our DFT code, r²SCAN+rVV10 single point with density of states (52 atoms, 3×3×3 k-mesh, 245-point k-mesh for the density of states): 3.0 min on 16 vCPUs (Intel Xeon)."]}}